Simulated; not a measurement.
{"formula": "MoRh3", "space_group": "P6_3/mmc", "property": "vacancy", "of": {"defect": "Mo vacancy", "charge": 0}, "method": {"name": "r²SCAN supercell, relaxed in a fixed cell", "program": "dft", "known_error": "In 25 pure metals the vacancy's energy was 0.3 eV from the measured one on average and up to 1.1 eV off; no alloy or metallic compound was checked, and of magnetic compounds only two oxides, whose O vacancies were 0.3 and 0.9 eV too high."}, "notes": ["It is in a supercell of 48 atoms that repeats every 9.5 Å.", "In the compound the chemical potential of Mo is at most its element's, and wherever it is lower, the vacancy costs less by as much."], "values": {"formation_energy_with_its_atom_put_in_its_element_eV": 2.35, "the_same_with_no_atom_moved_eV": 2.44, "element_as": "bcc Mo (space group Im-3m)", "change_of_net_moment_muB": 0.0}, "structure": {"cell": {"a": 5.459, "c": 4.339}, "sites": [["Mo", "2c", "1/3", "2/3", 0.25], ["Rh", "6h", 0.8333, 0.6666, 0.25]], "relaxed_in": "r²SCAN", "starting_structure": "a measured one from the Crystallography Open Database"}, "ground_state": {"method": "r²SCAN", "program": "dft", "energy_above_hull_meV_per_atom": 0, "magnetic_order": "none"}, "notes_on_the_results": {"notes": ["Relaxing moves the nearest atoms: 12 Rh by under 0.01 Å on average.", "A learned potential (PET-OMat) gave DFT its first guess, and found no other low minimum by pushing the atoms around this vacancy."]}, "run_times": {"this_property": ["The learned potential PET-OMat, relaxations of a supercell with a vacancy (47 atoms, 1 defect position): 29 s on 16 vCPUs (AMD EPYC).", "r²SCAN relaxation in a fixed cell, 2 runs (25 k-points): 73 s (47 atoms, 3 steps) and 2.7 min (48 atoms, 4 steps) on 16 vCPUs.", "r²SCAN single point, 3 runs (47 atoms): from 74 s to 3.7 min (both of those: 25 k-points, spin-polarised) on 16 vCPUs, summing to 7.4 min.", "r²SCAN single point, 3 runs: from 3 s (8 atoms, 150 k-points) to 71 s (47 atoms, 25 k-points) on 4 vCPUs (AMD EPYC), summing to 91 s.", "Together these used 3.2 vCPU-hours.", "Its runs, timed or not, include those on the perfect crystal, but not any shared ones behind its element's energy."]}}